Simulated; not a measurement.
{"material": "amorphous Y₀.₉Al₀.₁O₁.₂₉N₀.₁₄ on 4H-SiC", "family": "amorphous insulators on GaN and silicon carbide", "design": {"channel": "4H-SiC", "host": "Y", "guest": "Al", "share": 0.1, "nitrogen": 0.1}, "what": "one periodic stack of amorphous Y₀.₉Al₀.₁O₁.₂₉N₀.₁₄ and 4H-SiC(0001), with two interfaces", "formula": "Al4Y35C120H24N7O60Si120", "method": "Quenched from the melt with the learned potential PET-MAD, and partly relaxed in r²SCAN with the channel's inner planes held. The barriers use this stack's line-up, HSE06 edges for the channel, and dielectric-dependent PBE0 edges for the vibrating glass. The channel is two mirrored halves, whose backs are capped with hydrogen and face each other across a gap.", "check_against_measurements": {"summary": "Barriers for holes were compared with 18 photoemission values from three groups, mostly of simple oxides on GaN. A change of insulator within one group's values was 0.63 eV off, against 1.03 eV for predicting no change, but among the metal oxides alone it was hardly better than predicting no change. Barriers for electrons failed the same check (1.6 eV off, no better than no change), and oxynitrides, the interface's own dipole and the other properties are unchecked.", "properties": {"barrier for holes": {"bar": "missed, with an error in a change of 0.63 eV, where 0.5 was allowed and predicting no change gives 1.03", "least_change_taken_as_resolved": "0.65 eV"}}, "failed": {"barrier for electrons": "an error in a change of 1.63 eV, against a bar of 0.50 and 1.60 for predicting no change"}}, "known_limit": "Against 12 measured cases on GaN and SiC, ten of this method's conduction edges were within about 0.8 eV, as often high as low. MgO's was about 3 eV too low, and that of an oxide of Al and Ti 1.5 eV too high. So a change in the barrier for electrons between insulators was no better than predicting none.", "caveats": ["By our own rule, a cell is partly crystallised if its cations' strongest Bragg peak is over half a perfect crystal's. Glassy ones have 0.15 to 0.4 of it, and some lie between.", "The hybrid's gaps of these glasses can miss those of real films by about 2 eV either way. Silica's is 9.9 eV against a measured 8.9 (Afanas'ev and Stesmans, 2000), and MgO's barriers on GaN are 2.3 eV for holes and 0.1 for electrons, against a measured 1.2 and 2.8 (Supardan and colleagues, 2019)."], "quench_ps": 13.8, "partly_crystallised": false, "strongest_bragg_peak_of_the_cations": 0.476, "barriers_ev": {"electrons": -0.12, "holes": 1.357}, "r2scan_gap_at_one_k_point_ev": 0.745, "largest_force_left_ev_angstrom": 0.57, "structure_from_learned_potential": {"lattice_angstrom": [[9.228, 5.328, 0.0], [-9.228, 5.328, 0.0], [0.0, 0.0, 45.421]], "sites_fractional": [["Si", 0.0027, 0.4992, 0.6026], ["Si", 0.161, 0.8319, 0.6016], ["Si", 0.0019, 0.9987, 0.6051], ["Si", 0.1745, 0.3338, 0.6034], ["Si", 0.3377, 0.6613, 0.6017], ["Si", 0.3358, 0.1659, 0.6011], ["Si", 0.5045, 0.5022, 0.6033], ["Si", 0.6704, 0.8369, 0.6043], ["Si", 0.4831, 0.9833, 0.6075], ["Si", 0.6721, 0.3392, 0.6042], ["Si", 0.8349, 0.6685, 0.6045], ["Si", 0.8394, 0.1677, 0.6058], ["C", 0.1695, 0.6664, 0.5897], ["C", 0.3307, 0.9964, 0.5889], ["C", 0.1669, 0.1649, 0.5895], ["C", 0.3372, 0.497, 0.5883], ["C", 0.5016, 0.8318, 0.5899], ["C", 0.5047, 0.3355, 0.5895], ["C", 0.6693, 0.6693, 0.5901], ["C", 0.8371, 0.0025, 0.5908], ["C", 0.6646, 0.1627, 0.5938], ["C", 0.8371, 0.5021, 0.5895], ["C", 0.997, 0.8333, 0.5889], ["C", 0.0036, 0.3324, 0.5903], ["Si", 0.1671, 0.6667, 0.5478], ["Si", 0.3333, 0.9991, 0.5478], ["Si", 0.1659, 0.1659, 0.548], ["Si", 0.3341, 0.4993, 0.5474], ["Si", 0.5006, 0.8337, 0.5483], ["Si", 0.5013, 0.3341, 0.5479], ["Si", 0.6672, 0.6674, 0.5483], ["Si", 0.8341, 0.0007, 0.5486], ["Si", 0.6658, 0.1652, 0.5496], ["Si", 0.8338, 0.5004, 0.548], ["Si", 0.999, 0.8336, 0.5478], ["Si", 0.0002, 0.3326, 0.5483], ["C", 0.1667, 0.5, 0.5342], ["C", 0.3333, 0.8333, 0.5342], ["C", 0.1667, 1.0, 0.5342], ["C", 0.3333, 0.3333, 0.5342], ["C", 0.5, 0.6667, 0.5342], ["C", 0.5, 0.1667, 0.5342], ["C", 0.6667, 0.5, 0.5342], ["C", 0.8333, 0.8333, 0.5342], ["C", 0.6667, 1.0, 0.5342], ["C", 0.8333, 0.3333, 0.5342], ["C", 0.0, 0.6667, 0.5342], ["C", 0.0, 0.1667, 0.5342], ["Si", 0.1667, 0.5, 0.4925], ["Si", 0.3333, 0.8333, 0.4925], ["Si", 0.1667, 1.0, 0.4925], ["Si", 0.3333, 0.3333, 0.4925], ["Si", 0.5, 0.6667, 0.4925], ["Si", 0.5, 0.1667, 0.4925], ["Si", 0.6667, 0.5, 0.4925], ["Si", 0.8333, 0.8333, 0.4925], ["Si", 0.6667, 1.0, 0.4925], ["Si", 0.8333, 0.3333, 0.4925], ["Si", 0.0, 0.6667, 0.4925], ["Si", 0.0, 0.1667, 0.4925], ["C", 0.1667, 0.6667, 0.4786], ["C", 0.3333, 0.0, 0.4786], ["C", 0.1667, 0.1667, 0.4786], ["C", 0.3333, 0.5, 0.4786], ["C", 0.5, 0.8333, 0.4786], ["C", 0.5, 0.3333, 0.4786], ["C", 0.6667, 0.6667, 0.4786], ["C", 0.8333, 0.0, 0.4786], ["C", 0.6667, 0.1667, 0.4786], ["C", 0.8333, 0.5, 0.4786], ["C", 0.0, 0.8333, 0.4786], ["C", 0.0, 0.3333, 0.4786], ["Si", 0.1667, 0.6667, 0.437], ["Si", 0.3333, 0.0, 0.437], ["Si", 0.1667, 0.1667, 0.437], ["Si", 0.3333, 0.5, 0.437], ["Si", 0.5, 0.8333, 0.437], ["Si", 0.5, 0.3333, 0.437], ["Si", 0.6667, 0.6667, 0.437], ["Si", 0.8333, 0.0, 0.437], ["Si", 0.6667, 0.1667, 0.437], ["Si", 0.8333, 0.5, 0.437], ["Si", 0.0, 0.8333, 0.437], ["Si", 0.0, 0.3333, 0.437], ["C", 1.0, 0.5, 0.4233], ["C", 0.1667, 0.8333, 0.4233], ["C", 0.0, 0.0, 0.4233], ["C", 0.1667, 0.3333, 0.4233], ["C", 0.3333, 0.6667, 0.4233], ["C", 0.3333, 0.1667, 0.4233], ["C", 0.5, 0.5, 0.4233], ["C", 0.6667, 0.8333, 0.4233], ["C", 0.5, 1.0, 0.4233], ["C", 0.6667, 0.3333, 0.4233], ["C", 0.8333, 0.6667, 0.4233], ["C", 0.8333, 0.1667, 0.4233], ["Si", 1.0, 0.5, 0.3816], ["Si", 0.1667, 0.8333, 0.3816], ["Si", 0.0, 0.0, 0.3816], ["Si", 0.1667, 0.3333, 0.3816], ["Si", 0.3333, 0.6667, 0.3816], ["Si", 0.3333, 0.1667, 0.3816], ["Si", 0.5, 0.5, 0.3816], ["Si", 0.6667, 0.8333, 0.3816], ["Si", 0.5, 1.0, 0.3816], ["Si", 0.6667, 0.3333, 0.3816], ["Si", 0.8333, 0.6667, 0.3816], ["Si", 0.8333, 0.1667, 0.3816], ["C", 0.1667, 0.6667, 0.3677], ["C", 0.3333, 0.0, 0.3677], ["C", 0.1667, 0.1667, 0.3677], ["C", 0.3333, 0.5, 0.3677], ["C", 0.5, 0.8333, 0.3677], ["C", 0.5, 0.3333, 0.3677], ["C", 0.6667, 0.6667, 0.3677], ["C", 0.8333, 0.0, 0.3677], ["C", 0.6667, 0.1667, 0.3677], ["C", 0.8333, 0.5, 0.3677], ["C", 0.0, 0.8333, 0.3677], ["C", 0.0, 0.3333, 0.3677], ["H", 0.1667, 0.6667, 0.3442], ["H", 0.3333, 0.0, 0.3442], ["H", 0.1667, 0.1667, 0.3442], ["H", 0.3333, 0.5, 0.3442], ["H", 0.5, 0.8333, 0.3442], ["H", 0.5, 0.3333, 0.3442], ["H", 0.6667, 0.6667, 0.3442], ["H", 0.8333, 0.0, 0.3442], ["H", 0.6667, 0.1667, 0.3442], ["H", 0.8333, 0.5, 0.3442], ["H", 0.0, 0.8333, 0.3442], ["H", 0.0, 0.3333, 0.3442], ["Si", 0.9998, 0.5025, 0.998], ["Si", 0.1635, 0.8359, 0.9979], ["Si", 0.0039, 0.0093, 0.9995], ["Si", 0.173, 0.3394, 0.001], ["Si", 0.3348, 0.6724, 0.9986], ["Si", 0.3368, 0.1705, 0.9996], ["Si", 0.5015, 0.5033, 0.0003], ["Si", 0.6642, 0.8373, 0.0007], ["Si", 0.501, 0.003, 0.9979], ["Si", 0.6696, 0.3414, 0.9991], ["Si", 0.8348, 0.6748, 0.9985], ["Si", 0.836, 0.1716, 0.0078], ["C", 0.1667, 0.6698, 0.0126], ["C", 0.3345, 0.0017, 0.0124], ["C", 0.1713, 0.1724, 0.0143], ["C", 0.3363, 0.5069, 0.0141], ["C", 0.4996, 0.8387, 0.0136], ["C", 0.5022, 0.3363, 0.0139], ["C", 0.6684, 0.672, 0.014], ["C", 0.8329, 0.0029, 0.0142], ["C", 0.6672, 0.1714, 0.0128], ["C", 0.8347, 0.5063, 0.0129], ["C", 1.0, 0.8385, 0.0136], ["C", 0.0035, 0.3375, 0.0143], ["Si", 0.1665, 0.6677, 0.0545], ["Si", 0.3329, 0.9994, 0.0546], ["Si", 0.1681, 0.1674, 0.0554], ["Si", 0.3342, 0.5015, 0.0554], ["Si", 0.4989, 0.8337, 0.0552], ["Si", 0.5004, 0.3341, 0.0553], ["Si", 0.6671, 0.6673, 0.0553], ["Si", 0.8333, 0.9996, 0.0563], ["Si", 0.6658, 0.1673, 0.0558], ["Si", 0.8337, 0.5021, 0.0547], ["Si", 0.0002, 0.8337, 0.0549], ["Si", 0.0013, 0.3348, 0.0562], ["C", 0.1667, 0.5, 0.0692], ["C", 0.3333, 0.8333, 0.0692], ["C", 0.1667, 1.0, 0.0692], ["C", 0.3333, 0.3333, 0.0692], ["C", 0.5, 0.6667, 0.0692], ["C", 0.5, 0.1667, 0.0692], ["C", 0.6667, 0.5, 0.0692], ["C", 0.8333, 0.8333, 0.0692], ["C", 0.6667, 1.0, 0.0692], ["C", 0.8333, 0.3333, 0.0692], ["C", 0.0, 0.6667, 0.0692], ["C", 0.0, 0.1667, 0.0692], ["Si", 0.1667, 0.5, 0.1109], ["Si", 0.3333, 0.8333, 0.1109], ["Si", 0.1667, 1.0, 0.1109], ["Si", 0.3333, 0.3333, 0.1109], ["Si", 0.5, 0.6667, 0.1109], ["Si", 0.5, 0.1667, 0.1109], ["Si", 0.6667, 0.5, 0.1109], ["Si", 0.8333, 0.8333, 0.1109], ["Si", 0.6667, 1.0, 0.1109], ["Si", 0.8333, 0.3333, 0.1109], ["Si", 0.0, 0.6667, 0.1109], ["Si", 0.0, 0.1667, 0.1109], ["C", 0.1667, 0.6667, 0.1248], ["C", 0.3333, 0.0, 0.1248], ["C", 0.1667, 0.1667, 0.1248], ["C", 0.3333, 0.5, 0.1248], ["C", 0.5, 0.8333, 0.1248], ["C", 0.5, 0.3333, 0.1248], ["C", 0.6667, 0.6667, 0.1248], ["C", 0.8333, 0.0, 0.1248], ["C", 0.6667, 0.1667, 0.1248], ["C", 0.8333, 0.5, 0.1248], ["C", 0.0, 0.8333, 0.1248], ["C", 0.0, 0.3333, 0.1248], ["Si", 0.1667, 0.6667, 0.1663], ["Si", 0.3333, 0.0, 0.1663], ["Si", 0.1667, 0.1667, 0.1663], ["Si", 0.3333, 0.5, 0.1663], ["Si", 0.5, 0.8333, 0.1663], ["Si", 0.5, 0.3333, 0.1663], ["Si", 0.6667, 0.6667, 0.1663], ["Si", 0.8333, 0.0, 0.1663], ["Si", 0.6667, 0.1667, 0.1663], ["Si", 0.8333, 0.5, 0.1663], ["Si", 0.0, 0.8333, 0.1663], ["Si", 0.0, 0.3333, 0.1663], ["C", 1.0, 0.5, 0.18], ["C", 0.1667, 0.8333, 0.18], ["C", 0.0, 0.0, 0.18], ["C", 0.1667, 0.3333, 0.18], ["C", 0.3333, 0.6667, 0.18], ["C", 0.3333, 0.1667, 0.18], ["C", 0.5, 0.5, 0.18], ["C", 0.6667, 0.8333, 0.18], ["C", 0.5, 1.0, 0.18], ["C", 0.6667, 0.3333, 0.18], ["C", 0.8333, 0.6667, 0.18], ["C", 0.8333, 0.1667, 0.18], ["Si", 1.0, 0.5, 0.2217], ["Si", 0.1667, 0.8333, 0.2217], ["Si", 0.0, 0.0, 0.2217], ["Si", 0.1667, 0.3333, 0.2217], ["Si", 0.3333, 0.6667, 0.2217], ["Si", 0.3333, 0.1667, 0.2217], ["Si", 0.5, 0.5, 0.2217], ["Si", 0.6667, 0.8333, 0.2217], ["Si", 0.5, 1.0, 0.2217], ["Si", 0.6667, 0.3333, 0.2217], ["Si", 0.8333, 0.6667, 0.2217], ["Si", 0.8333, 0.1667, 0.2217], ["C", 0.1667, 0.6667, 0.2356], ["C", 0.3333, 0.0, 0.2356], ["C", 0.1667, 0.1667, 0.2356], ["C", 0.3333, 0.5, 0.2356], ["C", 0.5, 0.8333, 0.2356], ["C", 0.5, 0.3333, 0.2356], ["C", 0.6667, 0.6667, 0.2356], ["C", 0.8333, 0.0, 0.2356], ["C", 0.6667, 0.1667, 0.2356], ["C", 0.8333, 0.5, 0.2356], ["C", 0.0, 0.8333, 0.2356], ["C", 0.0, 0.3333, 0.2356], ["H", 0.1667, 0.6667, 0.2592], ["H", 0.3333, 0.0, 0.2592], ["H", 0.1667, 0.1667, 0.2592], ["H", 0.3333, 0.5, 0.2592], ["H", 0.5, 0.8333, 0.2592], ["H", 0.5, 0.3333, 0.2592], ["H", 0.6667, 0.6667, 0.2592], ["H", 0.8333, 0.0, 0.2592], ["H", 0.6667, 0.1667, 0.2592], ["H", 0.8333, 0.5, 0.2592], ["H", 0.0, 0.8333, 0.2592], ["H", 0.0, 0.3333, 0.2592], ["O", 0.8542, 0.1756, 0.6434], ["O", 0.4419, 0.7402, 0.834], ["O", 0.0605, 0.5932, 0.7673], ["Y", 0.8654, 0.5297, 0.6701], ["O", 0.3244, 0.6693, 0.8968], ["O", 0.8363, 0.665, 0.6402], ["O", 0.3376, 0.1678, 0.6367], ["O", 0.1428, 0.8367, 0.9622], ["O", 0.3378, 0.834, 0.7554], ["O", 0.201, 0.3138, 0.8114], ["Y", 0.44, 0.4725, 0.8025], ["Y", 0.2343, 0.7265, 0.6633], ["O", 0.1268, 0.4887, 0.8495], ["N", 0.2405, 0.0766, 0.7665], ["Y", 0.4913, 0.9594, 0.8536], ["O", 0.093, 0.0635, 0.8567], ["Al", 0.6022, 0.2724, 0.7211], ["Y", 0.3899, 0.3285, 0.6707], ["O", 0.7759, 0.3361, 0.703], ["O", 0.3547, 0.2166, 0.8988], ["O", 0.0746, 0.5494, 0.6917], ["O", 0.4127, 0.4844, 0.7052], ["Y", 0.0988, 0.4587, 0.8006], ["O", 0.868, 0.686, 0.7464], ["Y", 0.8376, 0.9596, 0.6776], ["Y", 0.1243, 0.076, 0.8084], ["N", 0.4613, 0.1776, 0.6941], ["O", 0.92, 0.0315, 0.7303], ["O", 0.1106, 0.3041, 0.9061], ["Y", 0.9506, 0.7268, 0.8405], ["O", 0.183, 0.3505, 0.9654], ["O", 0.3662, 0.0883, 0.8376], ["Y", 0.1559, 0.1895, 0.7334], ["O", 0.0353, 0.9268, 0.9102], ["O", 0.3475, 0.1775, 0.9636], ["Y", 0.4629, 0.1366, 0.7861], ["O", 0.9139, 0.048, 0.7946], ["O", 0.4277, 0.9923, 0.9003], ["Y", 0.8192, 0.497, 0.7777], ["O", 0.8797, 0.5074, 0.8282], ["Al", 0.6513, 0.6737, 0.9493], ["O", 0.1567, 0.171, 0.6876], ["Y", 0.5137, 0.6787, 0.6698], ["O", 0.6545, 0.831, 0.9647], ["Y", 0.1874, 0.3158, 0.8619], ["Y", 0.1803, 0.1888, 0.936], ["Y", 0.4419, 0.9548, 0.7149], ["O", 0.5598, 0.3559, 0.8065], ["O", 0.5603, 0.0026, 0.8037], ["Y", 0.6321, 0.1501, 0.6619], ["O", 0.5966, 0.6928, 0.915], ["O", 0.9954, 0.8273, 0.7983], ["Al", 0.0005, 0.8624, 0.9476], ["O", 0.6693, 0.3386, 0.9631], ["O", 0.1991, 0.864, 0.7042], ["Y", 0.8747, 0.3623, 0.8678], ["O", 0.3827, 0.7347, 0.6995], ["O", 0.1377, 0.8242, 0.6375], ["N", 0.4476, 0.9556, 0.6445], ["O", 0.678, 0.846, 0.6406], ["Y", 0.6136, 0.5907, 0.7324], ["Y", 0.8449, 0.5064, 0.9338], ["Y", 0.2128, 0.578, 0.7312], ["O", 0.6204, 0.4003, 0.7473], ["Y", 0.4951, 0.8428, 0.9275], ["O", 0.6443, 0.9254, 0.8817], ["O", 0.0093, 0.499, 0.6392], ["O", 0.7081, 0.7503, 0.6976], ["O", 0.341, 0.6803, 0.9624], ["Y", 0.8297, 0.1892, 0.7345], ["O", 0.5961, 0.1367, 0.7463], ["Al", 0.1767, 0.6363, 0.8741], ["O", 0.1914, 0.3418, 0.6395], ["Y", 0.5079, 0.1865, 0.9303], ["N", 0.6101, 0.6908, 0.7758], ["O", 0.0208, 0.5476, 0.8988], ["Y", 0.2011, 0.0042, 0.668], ["N", 0.9933, 0.4837, 0.9616], ["Y", 0.8811, 0.9848, 0.8809], ["O", 0.7913, 0.7747, 0.8589], ["O", 0.0029, 0.9936, 0.6415], ["Y", 0.5544, 0.6847, 0.8689], ["Y", 0.4642, 0.7804, 0.7868], ["O", 0.6878, 0.358, 0.6407], ["O", 0.169, 0.7837, 0.8588], ["Y", 0.0479, 0.3432, 0.6709], ["Y", 0.7894, 0.1346, 0.814], ["O", 0.6687, 0.1976, 0.8476], ["O", 0.3404, 0.6428, 0.6375], ["N", 0.0045, 0.0203, 0.963], ["Y", 0.1682, 0.5036, 0.9337], ["O", 0.2978, 0.5456, 0.775], ["O", 0.5142, 0.5127, 0.9648], ["O", 0.6928, 0.0392, 0.6975], ["O", 0.0672, 0.3353, 0.7246], ["Y", 0.8401, 0.8598, 0.7671], ["Y", 0.1232, 0.8246, 0.7535], ["O", 0.8711, 0.3062, 0.7812], ["O", 0.6925, 0.3544, 0.8983], ["O", 0.9244, 0.1907, 0.8548], ["O", 0.5069, 0.5064, 0.6396], ["Y", 0.229, 0.9938, 0.8813], ["Y", 0.5326, 0.3011, 0.8566], ["O", 0.5128, 0.0119, 0.9617], ["O", 0.4407, 0.4553, 0.8516], ["N", 0.8296, 0.6882, 0.9591]]}, "structure_after_r2scan": {"lattice_angstrom": [[9.228, 5.328, 0.0], [-9.228, 5.328, 0.0], [0.0, 0.0, 45.421]], "sites_fractional": [["Si", 0.998, 0.4977, 0.6033], ["Si", 0.1602, 0.8277, 0.6014], ["Si", 0.0006, 0.9961, 0.6033], ["Si", 0.1676, 0.3309, 0.6044], ["Si", 0.3348, 0.6612, 0.602], ["Si", 0.3322, 0.1652, 0.6012], ["Si", 0.4993, 0.4979, 0.6042], ["Si", 0.6674, 0.8345, 0.6042], ["Si", 0.484, 0.9868, 0.6071], ["Si", 0.6662, 0.332, 0.6033], ["Si", 0.8318, 0.6672, 0.6043], ["Si", 0.8336, 0.1663, 0.6035], ["C", 0.1665, 0.6628, 0.5894], ["C", 0.3281, 0.996, 0.5891], ["C", 0.1645, 0.165, 0.5893], ["C", 0.3328, 0.4947, 0.5893], ["C", 0.4995, 0.8311, 0.5901], ["C", 0.5011, 0.3333, 0.5896], ["C", 0.6648, 0.6659, 0.5905], ["C", 0.8341, 0.9997, 0.5903], ["C", 0.6617, 0.161, 0.5915], ["C", 0.8324, 0.4995, 0.5899], ["C", 0.9959, 0.8299, 0.5886], ["C", 0.0008, 0.3325, 0.5902], ["Si", 0.1666, 0.6657, 0.5478], ["Si", 0.3328, 0.9991, 0.5479], ["Si", 0.1657, 0.1664, 0.5479], ["Si", 0.3333, 0.4986, 0.5479], ["Si", 0.5003, 0.8335, 0.5484], ["Si", 0.5006, 0.3339, 0.5479], ["Si", 0.6661, 0.6665, 0.5484], ["Si", 0.8333, 0.9998, 0.5483], ["Si", 0.6649, 0.1648, 0.5489], ["Si", 0.8332, 0.5001, 0.5481], ["Si", 0.9989, 0.8327, 0.5476], ["Si", 0.0004, 0.3333, 0.5482], ["C", 0.1667, 0.5, 0.5342], ["C", 0.3333, 0.8333, 0.5342], ["C", 0.1667, 1.0, 0.5342], ["C", 0.3333, 0.3333, 0.5342], ["C", 0.5, 0.6667, 0.5342], ["C", 0.5, 0.1667, 0.5342], ["C", 0.6667, 0.5, 0.5342], ["C", 0.8333, 0.8333, 0.5342], ["C", 0.6667, 1.0, 0.5342], ["C", 0.8333, 0.3333, 0.5342], ["C", 0.0, 0.6667, 0.5342], ["C", 0.0, 0.1667, 0.5342], ["Si", 0.1667, 0.5, 0.4925], ["Si", 0.3333, 0.8333, 0.4925], ["Si", 0.1667, 1.0, 0.4925], ["Si", 0.3333, 0.3333, 0.4925], ["Si", 0.5, 0.6667, 0.4925], ["Si", 0.5, 0.1667, 0.4925], ["Si", 0.6667, 0.5, 0.4925], ["Si", 0.8333, 0.8333, 0.4925], ["Si", 0.6667, 1.0, 0.4925], ["Si", 0.8333, 0.3333, 0.4925], ["Si", 0.0, 0.6667, 0.4925], ["Si", 0.0, 0.1667, 0.4925], ["C", 0.1667, 0.6667, 0.4786], ["C", 0.3333, 0.0, 0.4786], ["C", 0.1667, 0.1667, 0.4786], ["C", 0.3333, 0.5, 0.4786], ["C", 0.5, 0.8333, 0.4786], ["C", 0.5, 0.3333, 0.4786], ["C", 0.6667, 0.6667, 0.4786], ["C", 0.8333, 0.0, 0.4786], ["C", 0.6667, 0.1667, 0.4786], ["C", 0.8333, 0.5, 0.4786], ["C", 0.0, 0.8333, 0.4786], ["C", 0.0, 0.3333, 0.4786], ["Si", 0.1667, 0.6667, 0.437], ["Si", 0.3333, 0.0, 0.437], ["Si", 0.1667, 0.1667, 0.437], ["Si", 0.3333, 0.5, 0.437], ["Si", 0.5, 0.8333, 0.437], ["Si", 0.5, 0.3333, 0.437], ["Si", 0.6667, 0.6667, 0.437], ["Si", 0.8333, 0.0, 0.437], ["Si", 0.6667, 0.1667, 0.437], ["Si", 0.8333, 0.5, 0.437], ["Si", 0.0, 0.8333, 0.437], ["Si", 0.0, 0.3333, 0.437], ["C", 1.0, 0.5, 0.4233], ["C", 0.1667, 0.8333, 0.4233], ["C", 0.0, 0.0, 0.4233], ["C", 0.1667, 0.3333, 0.4233], ["C", 0.3333, 0.6667, 0.4233], ["C", 0.3333, 0.1667, 0.4233], ["C", 0.5, 0.5, 0.4233], ["C", 0.6667, 0.8333, 0.4233], ["C", 0.5, 1.0, 0.4233], ["C", 0.6667, 0.3333, 0.4233], ["C", 0.8333, 0.6667, 0.4233], ["C", 0.8333, 0.1667, 0.4233], ["Si", 1.0, 0.5, 0.3816], ["Si", 0.1667, 0.8333, 0.3816], ["Si", 0.0, 0.0, 0.3816], ["Si", 0.1667, 0.3333, 0.3816], ["Si", 0.3333, 0.6667, 0.3816], ["Si", 0.3333, 0.1667, 0.3816], ["Si", 0.5, 0.5, 0.3816], ["Si", 0.6667, 0.8333, 0.3816], ["Si", 0.5, 1.0, 0.3816], ["Si", 0.6667, 0.3333, 0.3816], ["Si", 0.8333, 0.6667, 0.3816], ["Si", 0.8333, 0.1667, 0.3816], ["C", 0.1667, 0.6667, 0.3677], ["C", 0.3333, 0.0, 0.3677], ["C", 0.1667, 0.1667, 0.3677], ["C", 0.3333, 0.5, 0.3677], ["C", 0.5, 0.8333, 0.3677], ["C", 0.5, 0.3333, 0.3677], ["C", 0.6667, 0.6667, 0.3677], ["C", 0.8333, 0.0, 0.3677], ["C", 0.6667, 0.1667, 0.3677], ["C", 0.8333, 0.5, 0.3677], ["C", 0.0, 0.8333, 0.3677], ["C", 0.0, 0.3333, 0.3677], ["H", 0.1667, 0.6667, 0.3442], ["H", 0.3333, 0.0, 0.3442], ["H", 0.1667, 0.1667, 0.3442], ["H", 0.3333, 0.5, 0.3442], ["H", 0.5, 0.8333, 0.3442], ["H", 0.5, 0.3333, 0.3442], ["H", 0.6667, 0.6667, 0.3442], ["H", 0.8333, 0.0, 0.3442], ["H", 0.6667, 0.1667, 0.3442], ["H", 0.8333, 0.5, 0.3442], ["H", 0.0, 0.8333, 0.3442], ["H", 0.0, 0.3333, 0.3442], ["Si", 0.9981, 0.5008, 0.9973], ["Si", 0.1649, 0.8348, 0.9982], ["Si", 0.0034, 0.0061, 0.9975], ["Si", 0.1712, 0.3385, 0.0008], ["Si", 0.332, 0.6692, 0.9991], ["Si", 0.3378, 0.1701, 0.9999], ["Si", 0.5014, 0.5043, 0.999], ["Si", 0.6633, 0.8357, 0.001], ["Si", 0.5006, 0.0011, 0.9988], ["Si", 0.669, 0.34, 0.9988], ["Si", 0.8331, 0.6706, 0.9987], ["Si", 0.8352, 0.1707, 0.0073], ["C", 0.1655, 0.6682, 0.0125], ["C", 0.3343, 0.001, 0.0127], ["C", 0.1695, 0.1702, 0.0134], ["C", 0.3359, 0.5051, 0.0137], ["C", 0.4983, 0.8359, 0.0138], ["C", 0.5024, 0.3377, 0.0133], ["C", 0.6674, 0.6703, 0.0139], ["C", 0.834, 0.0024, 0.0133], ["C", 0.6667, 0.1702, 0.013], ["C", 0.834, 0.5037, 0.013], ["C", 1.0, 0.837, 0.0131], ["C", 0.0024, 0.3368, 0.014], ["Si", 0.166, 0.667, 0.0544], ["Si", 0.3329, 0.9992, 0.0547], ["Si", 0.1675, 0.1668, 0.055], ["Si", 0.3344, 0.501, 0.0551], ["Si", 0.4985, 0.833, 0.0553], ["Si", 0.5006, 0.3348, 0.055], ["Si", 0.6666, 0.6666, 0.0552], ["Si", 0.8338, 0.9997, 0.0559], ["Si", 0.666, 0.1672, 0.0558], ["Si", 0.8336, 0.5015, 0.0547], ["Si", 0.0001, 0.8338, 0.0546], ["Si", 0.0009, 0.3345, 0.056], ["C", 0.1667, 0.5, 0.0692], ["C", 0.3333, 0.8333, 0.0692], ["C", 0.1667, 1.0, 0.0692], ["C", 0.3333, 0.3333, 0.0692], ["C", 0.5, 0.6667, 0.0692], ["C", 0.5, 0.1667, 0.0692], ["C", 0.6667, 0.5, 0.0692], ["C", 0.8333, 0.8333, 0.0692], ["C", 0.6667, 1.0, 0.0692], ["C", 0.8333, 0.3333, 0.0692], ["C", 0.0, 0.6667, 0.0692], ["C", 0.0, 0.1667, 0.0692], ["Si", 0.1667, 0.5, 0.1109], ["Si", 0.3333, 0.8333, 0.1109], ["Si", 0.1667, 1.0, 0.1109], ["Si", 0.3333, 0.3333, 0.1109], ["Si", 0.5, 0.6667, 0.1109], ["Si", 0.5, 0.1667, 0.1109], ["Si", 0.6667, 0.5, 0.1109], ["Si", 0.8333, 0.8333, 0.1109], ["Si", 0.6667, 1.0, 0.1109], ["Si", 0.8333, 0.3333, 0.1109], ["Si", 0.0, 0.6667, 0.1109], ["Si", 0.0, 0.1667, 0.1109], ["C", 0.1667, 0.6667, 0.1248], ["C", 0.3333, 0.0, 0.1248], ["C", 0.1667, 0.1667, 0.1248], ["C", 0.3333, 0.5, 0.1248], ["C", 0.5, 0.8333, 0.1248], ["C", 0.5, 0.3333, 0.1248], ["C", 0.6667, 0.6667, 0.1248], ["C", 0.8333, 0.0, 0.1248], ["C", 0.6667, 0.1667, 0.1248], ["C", 0.8333, 0.5, 0.1248], ["C", 0.0, 0.8333, 0.1248], ["C", 0.0, 0.3333, 0.1248], ["Si", 0.1667, 0.6667, 0.1663], ["Si", 0.3333, 0.0, 0.1663], ["Si", 0.1667, 0.1667, 0.1663], ["Si", 0.3333, 0.5, 0.1663], ["Si", 0.5, 0.8333, 0.1663], ["Si", 0.5, 0.3333, 0.1663], ["Si", 0.6667, 0.6667, 0.1663], ["Si", 0.8333, 0.0, 0.1663], ["Si", 0.6667, 0.1667, 0.1663], ["Si", 0.8333, 0.5, 0.1663], ["Si", 0.0, 0.8333, 0.1663], ["Si", 0.0, 0.3333, 0.1663], ["C", 1.0, 0.5, 0.18], ["C", 0.1667, 0.8333, 0.18], ["C", 0.0, 0.0, 0.18], ["C", 0.1667, 0.3333, 0.18], ["C", 0.3333, 0.6667, 0.18], ["C", 0.3333, 0.1667, 0.18], ["C", 0.5, 0.5, 0.18], ["C", 0.6667, 0.8333, 0.18], ["C", 0.5, 1.0, 0.18], ["C", 0.6667, 0.3333, 0.18], ["C", 0.8333, 0.6667, 0.18], ["C", 0.8333, 0.1667, 0.18], ["Si", 1.0, 0.5, 0.2217], ["Si", 0.1667, 0.8333, 0.2217], ["Si", 0.0, 0.0, 0.2217], ["Si", 0.1667, 0.3333, 0.2217], ["Si", 0.3333, 0.6667, 0.2217], ["Si", 0.3333, 0.1667, 0.2217], ["Si", 0.5, 0.5, 0.2217], ["Si", 0.6667, 0.8333, 0.2217], ["Si", 0.5, 1.0, 0.2217], ["Si", 0.6667, 0.3333, 0.2217], ["Si", 0.8333, 0.6667, 0.2217], ["Si", 0.8333, 0.1667, 0.2217], ["C", 0.1667, 0.6667, 0.2356], ["C", 0.3333, 0.0, 0.2356], ["C", 0.1667, 0.1667, 0.2356], ["C", 0.3333, 0.5, 0.2356], ["C", 0.5, 0.8333, 0.2356], ["C", 0.5, 0.3333, 0.2356], ["C", 0.6667, 0.6667, 0.2356], ["C", 0.8333, 0.0, 0.2356], ["C", 0.6667, 0.1667, 0.2356], ["C", 0.8333, 0.5, 0.2356], ["C", 0.0, 0.8333, 0.2356], ["C", 0.0, 0.3333, 0.2356], ["H", 0.1667, 0.6667, 0.2592], ["H", 0.3333, 0.0, 0.2592], ["H", 0.1667, 0.1667, 0.2592], ["H", 0.3333, 0.5, 0.2592], ["H", 0.5, 0.8333, 0.2592], ["H", 0.5, 0.3333, 0.2592], ["H", 0.6667, 0.6667, 0.2592], ["H", 0.8333, 0.0, 0.2592], ["H", 0.6667, 0.1667, 0.2592], ["H", 0.8333, 0.5, 0.2592], ["H", 0.0, 0.8333, 0.2592], ["H", 0.0, 0.3333, 0.2592], ["O", 0.8408, 0.1745, 0.6399], ["O", 0.3657, 0.6757, 0.8382], ["O", 0.0216, 0.5283, 0.7768], ["Y", 0.8312, 0.5099, 0.6681], ["O", 0.3324, 0.6498, 0.896], ["O", 0.8304, 0.6681, 0.6403], ["O", 0.3317, 0.1723, 0.637], ["O", 0.1496, 0.835, 0.9622], ["O", 0.2916, 0.7507, 0.7547], ["O", 0.1938, 0.2495, 0.8107], ["Y", 0.424, 0.4177, 0.8009], ["Y", 0.1968, 0.6825, 0.6655], ["O", 0.1022, 0.4354, 0.8459], ["N", 0.2292, 0.0047, 0.7681], ["Y", 0.452, 0.9185, 0.8535], ["O", 0.0803, 0.0195, 0.8613], ["Al", 0.5605, 0.2416, 0.7224], ["Y", 0.354, 0.3174, 0.6716], ["O", 0.7213, 0.3301, 0.7009], ["O", 0.3427, 0.1847, 0.9008], ["O", 0.0743, 0.4913, 0.6945], ["O", 0.3971, 0.4831, 0.7066], ["Y", 0.0698, 0.3709, 0.7968], ["O", 0.8351, 0.6319, 0.7546], ["Y", 0.848, 0.9179, 0.6751], ["Y", 0.1304, 0.0154, 0.8136], ["N", 0.3973, 0.1488, 0.6994], ["O", 0.9007, 0.9746, 0.7433], ["O", 0.1348, 0.3137, 0.9056], ["Y", 0.9421, 0.6704, 0.8505], ["O", 0.1782, 0.35, 0.9652], ["O", 0.3517, 0.0613, 0.8387], ["Y", 0.134, 0.1184, 0.7363], ["O", 0.0024, 0.8428, 0.9084], ["O", 0.3507, 0.1763, 0.9639], ["Y", 0.4595, 0.0998, 0.787], ["O", 0.9069, 0.9953, 0.8074], ["O", 0.4337, 0.9709, 0.902], ["Y", 0.786, 0.4326, 0.7864], ["O", 0.8265, 0.4541, 0.8354], ["Al", 0.6611, 0.6823, 0.9484], ["O", 0.1067, 0.1269, 0.689], ["Y", 0.5058, 0.6748, 0.6701], ["O", 0.6532, 0.8303, 0.965], ["Y", 0.1665, 0.2664, 0.8618], ["Y", 0.188, 0.1939, 0.9372], ["Y", 0.3685, 0.9195, 0.7201], ["O", 0.5554, 0.3138, 0.808], ["O", 0.5267, 0.9486, 0.8043], ["Y", 0.6407, 0.1395, 0.6647], ["O", 0.6356, 0.7334, 0.9129], ["O", 0.9867, 0.7698, 0.806], ["Al", 0.999, 0.8444, 0.9475], ["O", 0.6696, 0.3372, 0.9628], ["O", 0.1488, 0.8207, 0.7014], ["Y", 0.8668, 0.3248, 0.8703], ["O", 0.3744, 0.7352, 0.6986], ["O", 0.1403, 0.8112, 0.6371], ["N", 0.455, 0.9687, 0.6443], ["O", 0.6758, 0.84, 0.641], ["Y", 0.6139, 0.5682, 0.7348], ["Y", 0.8439, 0.5027, 0.9322], ["Y", 0.2325, 0.5315, 0.7296], ["O", 0.5659, 0.3536, 0.7518], ["Y", 0.484, 0.8282, 0.9309], ["O", 0.6421, 0.8843, 0.8602], ["O", 0.9962, 0.4991, 0.6401], ["O", 0.7013, 0.71, 0.696], ["O", 0.3336, 0.6728, 0.9626], ["Y", 0.8187, 0.1308, 0.7409], ["O", 0.5743, 0.0981, 0.7422], ["Al", 0.202, 0.608, 0.8658], ["O", 0.1737, 0.33, 0.6412], ["Y", 0.5083, 0.1743, 0.9315], ["N", 0.5816, 0.6548, 0.7789], ["O", 0.019, 0.5324, 0.8939], ["Y", 0.2044, 0.9924, 0.666], ["N", 0.9904, 0.4829, 0.9606], ["Y", 0.8541, 0.9181, 0.8807], ["O", 0.767, 0.7099, 0.8588], ["O", 0.0066, 0.9874, 0.6393], ["Y", 0.5301, 0.6478, 0.8686], ["Y", 0.4169, 0.7202, 0.7904], ["O", 0.6748, 0.3379, 0.64], ["O", 0.1872, 0.7676, 0.859], ["Y", 0.0089, 0.2786, 0.6747], ["Y", 0.7558, 0.0573, 0.8238], ["O", 0.6495, 0.1545, 0.8506], ["O", 0.3375, 0.6469, 0.638], ["N", 0.0057, 0.009, 0.9602], ["Y", 0.163, 0.4997, 0.9321], ["O", 0.2793, 0.4876, 0.7756], ["O", 0.5152, 0.5218, 0.963], ["O", 0.7854, 0.0771, 0.6937], ["O", 0.0543, 0.2823, 0.7352], ["Y", 0.8198, 0.8071, 0.7809], ["Y", 0.0787, 0.7441, 0.761], ["O", 0.8255, 0.2323, 0.7867], ["O", 0.6877, 0.3331, 0.8996], ["O", 0.9115, 0.1465, 0.8621], ["O", 0.4941, 0.4952, 0.641], ["Y", 0.2171, 0.9568, 0.8865], ["Y", 0.5357, 0.2772, 0.8573], ["O", 0.5123, 0.006, 0.9626], ["O", 0.4286, 0.4219, 0.85], ["N", 0.8274, 0.6796, 0.9598]]}, "definitions": "The barrier for holes is the channel's valence edge less the insulator's, and that for electrons is the insulator's conduction edge less the channel's. By our own rule, the glass's valence edge passes over one filled level for every 20 anions, which in oxides usually puts it 0.2 to 0.7 eV under the highest, and with nitrogen can put it further. Its conduction edge passes over up to as many empty levels that are spread over fewer than ten atoms.", "run_times": ["r²SCAN and HSE06 on the channel's crystal (8 atoms): 8 s on 16 vCPUs (Intel Xeon).", "melt, quench and vibrations of the glass with PET-MAD, 6 runs (102 atoms): 2,428 to 3,088 s each on 4 vCPUs (AMD EPYC).", "r²SCAN relaxation of the glass in the DFT code, 6 runs (102 atoms): 143 to 915 s each on 16 vCPUs (AMD EPYC, Intel Xeon).", "levels of the glass in the DFT code, once with HSE06 and twice with dielectric-dependent PBE0, 6 runs (102 atoms): 200 to 409 s each on 16 vCPUs (AMD EPYC, Intel Xeon).", "melt and quench of the insulator on the channel with PET-MAD, 10 runs (274 atoms): 835 to 1,970 s each on 16 vCPUs (AMD EPYC, Intel Xeon).", "r²SCAN relaxation of the stack in the DFT code, 10 runs (370 atoms): 200 to 392 s each on 16 vCPUs (AMD EPYC, Intel Xeon)."]}